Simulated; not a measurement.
{"formula": "La9Co2In3", "space_group": "P-3m1", "property": "electric field gradients and quadrupole couplings", "method": {"name": "r²SCAN", "program": "dft", "known_error": "In our tests on 74 crystals, 83 quadrupole couplings of various elements lay typically 10% from the measured ones, and within 25% four times in five, though small ones can be far off."}, "notes": ["The gradients are for atoms at rest. Vzz is the tensor's principal value of largest size. A coupling is the size of eQVzz/h, for the isotope's tabulated quadrupole moment Q (Stone, IAEA, INDC(NDS)-0833, 2021). A site's number counts its element's sites in the structure's order.", "Spin–orbit coupling is left out, which can move the gradients at and beside In. In our tests it moved some heavy elements' by next to nothing, and Bi's in Bi₂Se₃ by over half.", "The remaining notes are on the crystal's structure and ground state.", "r²SCAN puts the magnetic metals Cr, Fe and Co too low in energy beside many of their compounds, so one that has been made can seem unstable, most of all where that element is among its competing phases."], "caution": "Some of these results are doubtful; see the notes after them.", "values": {"sites": {"La1": {"Vzz_1e21_V_per_m2": 18.2, "asymmetry": 0.07, "isotope": "139La", "quadrupole_coupling_size_MHz": 90.5, "highest_NQR_line_MHz": 19.4}, "La2": {"Vzz_1e21_V_per_m2": 16.5, "asymmetry": 0.01, "isotope": "139La", "quadrupole_coupling_size_MHz": 82.0, "highest_NQR_line_MHz": 17.6}, "Co": {"Vzz_1e21_V_per_m2": -0.22, "asymmetry": 0.0, "isotope": "59Co", "quadrupole_coupling_size_MHz": 2.19, "highest_NQR_line_MHz": 0.47}, "In1": {"Vzz_1e21_V_per_m2": -0.73, "asymmetry": 0.0, "Vzz_axis": "along c", "isotope": "115In", "quadrupole_coupling_size_MHz": 13.7, "highest_NQR_line_MHz": 2.28}, "In2": {"Vzz_1e21_V_per_m2": 0.36, "asymmetry": 0.0, "Vzz_axis": "along c", "isotope": "115In", "quadrupole_coupling_size_MHz": 6.73, "highest_NQR_line_MHz": 1.12}}}, "structure": {"cell": {"a": 7.433, "c": 9.137}, "sites": [["La", "3e", 0.5, 0, 0], ["La", "6i", 0.1653, 0.8347, 0.3326], ["Co", "2d", "1/3", "2/3", 0.1703], ["In", "1a", 0, 0, 0], ["In", "2d", "1/3", "2/3", 0.6594]], "relaxed_in": "r²SCAN", "starting_structure": "a calculated one from the Alexandria database"}, "ground_state": {"method": "r²SCAN", "program": "dft", "energy_above_hull_meV_per_atom": 29, "magnetic_order": "none"}, "notes_on_the_results": {"notes": ["At In1, a coarser mesh of k-points changes the gradient by 8%.", "At In2, a coarser mesh of k-points changes the gradient by 18%.", "By Löwdin's projections, In1's p orbital along the axis of Vzz holds 0.86 electrons, and the two across it 0.84 each on average; In2's p orbital along the axis of Vzz holds 0.84 electrons, and the two across it 0.84 each on average. These counts move charge from anions to cations, so they compare only between sites with like neighbours, and to about 0.03 electron. In our tests an imbalance of under 0.2 electron followed the gradient poorly.", "At La1, La2 and Co, a coarser mesh of k-points may change the gradient by up to a quarter, or by 0.04 × 10²¹ V/m² where it is small."]}, "run_times": {"this_property": ["r²SCAN single point with electric field gradients, 2 runs (14 atoms): 18 s (288 k-points) and 23 s (525 k-points) on 16 vCPUs (AMD EPYC).", "r²SCAN single point (14 atoms, 288 k-points): 20 s on 16 vCPUs (AMD EPYC).", "Together these used 16 vCPU-minutes."]}}